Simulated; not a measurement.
{"formula": "Ti3Nb2Mn", "space_group": "P2_1/m", "property": "plasma frequency and Fermi velocity", "method": {"name": "r²SCAN", "program": "The DFT code and BoltzTraP2 26.3.1", "known_error": "In our tests on 28 metals, its plasma frequencies missed the measured ones by 13% in the median and were mostly too high, most of all in the magnets Fe and FeSn, at 1.7 and 2.6 times the measured."}, "notes": ["BoltzTraP2 interpolated the bands from 5555 irreducible k-points. The sums over the Fermi surface are at 300 K, without spin–orbit coupling. The plasma frequency is Drude's, unscreened. All electrons are taken to have one mean free path λ, which isn't calculated. Correlations that make electrons heavier are left out.", "These are the figures of the magnetic order that is given, and can change much with that order.", "The remaining notes are on the crystal's structure and ground state.", "r²SCAN can give a metal moments that are too large, or that the real one lacks, and can choose the wrong order."], "values": {"plasma_frequency_eV": 3.13, "rms_fermi_velocity_1e5_m_per_s": 2.44, "resistivity_times_mean_free_path_1e-16_ohm_m2": 13.9, "lowest_plasma_frequency_eV": 3.02, "highest_plasma_frequency_eV": 3.33, "resistivity_times_mean_free_path_along_best_axis_1e-16_ohm_m2": 12.7, "resistivity_times_mean_free_path_along_worst_axis_1e-16_ohm_m2": 14.8, "spin_polarisation_of_current_percent": 10}, "structure": {"cell": {"a": 5.555, "b": 4.557, "c": 7.989, "beta": 89.07}, "sites": [["Ti", "2e", 0.0005, 0.25, 0.2377], ["Ti", "2e", 0.3206, 0.25, 0.9221], ["Ti", "2e", 0.5002, 0.25, 0.2454], ["Nb", "2e", 0.1791, 0.25, 0.5826], ["Nb", "2e", 0.6784, 0.25, 0.5873], ["Mn", "2e", 0.8302, 0.25, 0.9227]], "relaxed_in": "r²SCAN", "starting_structure": "a calculated one from the Alexandria database"}, "ground_state": {"method": "r²SCAN", "program": "dft", "energy_above_hull_meV_per_atom": 28, "magnetic_order": "ferrimagnetic"}, "notes_on_the_results": {"notes": ["The plasma frequency is 3.33 eV at 8° from the normal to the bc plane, 3.03 at 8° from c and 3.02 along b, with a root mean square of 3.13.", "The resistivity times λ is 12.7 × 10⁻¹⁶ Ω m² along a, 14.2 along b and 14.8 along c, with a harmonic mean of 13.9.", "The mean plasma frequency is 2.32 eV for the majority spin and 2.10 eV for the minority spin, which add in squares. In these sums the two spins have 0.69 and 0.37 states per eV and atom, with root-mean-square velocities of 2.24 and 2.77 × 10⁵ m/s. With one relaxation time, the current's spin polarisation is 10%, in favour of the majority spin."]}, "run_times": {"this_property": ["r²SCAN single point with band energies, 22 runs (12 atoms, 450 k-points, spin-polarised): from 36 s (bands at 320 k-points) to 74 s (bands at 556 k-points) on 16 vCPUs (AMD EPYC), summing to 21 min.", "BoltzTraP2, band interpolation and Boltzmann transport, 4 runs (12 atoms): from 5 s (21 bands, 104 irreducible k-points) to 25 s (22 bands, 2,050 irreducible k-points) on 4 vCPUs, summing to 42 s.", "BoltzTraP2, band interpolation and Boltzmann transport (12 atoms, 22 bands, 5,555 irreducible k-points): 86 s on 32 vCPUs (Intel Xeon).", "Together these used 6.3 vCPU-hours."]}}